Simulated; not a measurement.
{"formula": "Sc2Co21B6", "space_group": "Fm-3m", "property": "shifts of the vibrations at Γ with pressure", "method": {"name": "harmonic modes at Γ, from force constants by displacements in r²SCAN, in cells with 2% less and more volume, with the shape and atoms relaxed, in the same magnetic order", "program": "The DFT code, with our own scripts for the modes and their slopes", "known_error": "In our only test on a metal, Sb, the slope was nearly twice the measured one, while in 14 insulators without moments, half of 62 measured slopes, all under 10 cm⁻¹ per GPa, were met within 0.4."}, "notes": ["A Grüneisen parameter is −d ln ν/d ln V, and a slope is that times the frequency over the bulk modulus, both at zero pressure and 0 K.", "In our tests, two codes' Grüneisen parameters differed by up to 0.15 for lines above 170 cm⁻¹, and mostly by up to 0.4 for those from 90 to 150, and none under 90 was compared. For a line near 90 cm⁻¹ that pressure softens fast, they were −5.9 and −4.4.", "In our tests on 20 non-magnetic metals in r²SCAN, 1.5 times the k-points along each axis changed the highest line's Grüneisen parameter by 3% or less in 18, and by 10 and 14% in the other two.", "The k-points can move a metal's low modes far: in our tests a denser mesh raised one by half in one metal, and made a large imaginary one real in another.", "The remaining notes are on the crystal's structure and ground state.", "r²SCAN puts the magnetic metals Cr, Fe and Co too low in energy beside many of their compounds, so one that has been made can seem unstable, most of all where that element is among its competing phases.", "r²SCAN can give a metal moments that are too large, or that the real one lacks, and can choose the wrong order."], "caution": "Some of these results are doubtful; see the notes after them.", "values": {"highest_mode_slope_cm-1_per_GPa": 4.7, "highest_mode_gruneisen_parameter": 1.74, "least_gruneisen_parameter_of_modes_from_50_cm-1": null, "modes": [{"frequency_cm-1": 112, "symmetry": "T1u", "allowed_in": "infrared", "gruneisen_parameter": 1.7, "slope_cm-1_per_GPa": 0.9, "kinetic_energy_and_motion": "Co 96%"}, {"frequency_cm-1": 142, "symmetry": "T1g", "allowed_in": "neither Raman nor infrared", "gruneisen_parameter": 1.6, "slope_cm-1_per_GPa": 1.1, "kinetic_energy_and_motion": "Co 97%"}, {"frequency_cm-1": 146, "symmetry": "T2g", "allowed_in": "Raman", "gruneisen_parameter": 0.9, "slope_cm-1_per_GPa": 0.6, "kinetic_energy_and_motion": "Co 80%, Sc 20%"}, {"frequency_cm-1": 160, "symmetry": "T2u", "allowed_in": "neither Raman nor infrared", "gruneisen_parameter": 1.1, "slope_cm-1_per_GPa": 0.8, "kinetic_energy_and_motion": "Co 99%"}, {"frequency_cm-1": 164, "symmetry": "A2u", "allowed_in": "neither Raman nor infrared", "gruneisen_parameter": 1.1, "slope_cm-1_per_GPa": 0.9, "kinetic_energy_and_motion": "Co 100%"}, {"frequency_cm-1": 168, "symmetry": "Eu", "allowed_in": "neither Raman nor infrared", "gruneisen_parameter": 1.1, "slope_cm-1_per_GPa": 0.9, "kinetic_energy_and_motion": "Co 100%"}, {"frequency_cm-1": 177, "symmetry": "Eg", "allowed_in": "Raman", "gruneisen_parameter": -3.77, "slope_cm-1_per_GPa": -3.2, "kinetic_energy_and_motion": "Co 99%"}, {"frequency_cm-1": 186, "symmetry": "T1g", "allowed_in": "neither Raman nor infrared", "gruneisen_parameter": 1.03, "slope_cm-1_per_GPa": 0.9, "kinetic_energy_and_motion": "Co 94%"}, {"frequency_cm-1": 191, "symmetry": "T1u", "allowed_in": "infrared", "gruneisen_parameter": 1.63, "slope_cm-1_per_GPa": 1.5, "kinetic_energy_and_motion": "Co 79%, Sc 17%"}, {"frequency_cm-1": 197, "symmetry": "T2g", "allowed_in": "Raman", "gruneisen_parameter": 1.54, "slope_cm-1_per_GPa": 1.5, "kinetic_energy_and_motion": "Co 95%"}, {"frequency_cm-1": 200, "symmetry": "Eg", "allowed_in": "Raman", "gruneisen_parameter": null, "slope_cm-1_per_GPa": null, "kinetic_energy_and_motion": "Co 73%, B 27%"}, {"frequency_cm-1": 202, "symmetry": "T1u", "allowed_in": "infrared", "gruneisen_parameter": 1.37, "slope_cm-1_per_GPa": 1.3, "kinetic_energy_and_motion": "Co 86%"}, {"frequency_cm-1": 208, "symmetry": "T1g", "allowed_in": "neither Raman nor infrared", "gruneisen_parameter": 1.24, "slope_cm-1_per_GPa": 1.2, "kinetic_energy_and_motion": "Co 98%"}, {"frequency_cm-1": 211, "symmetry": "T2u", "allowed_in": "neither Raman nor infrared", "gruneisen_parameter": 2.11, "slope_cm-1_per_GPa": 2.1, "kinetic_energy_and_motion": "Co 99%"}, {"frequency_cm-1": 219, "symmetry": "T1u", "allowed_in": "infrared", "gruneisen_parameter": 1.34, "slope_cm-1_per_GPa": 1.4, "kinetic_energy_and_motion": "Co 96%"}, {"frequency_cm-1": 220, "symmetry": "A2g", "allowed_in": "neither Raman nor infrared", "gruneisen_parameter": 1.3, "slope_cm-1_per_GPa": 1.4, "kinetic_energy_and_motion": "Co 100%"}, {"frequency_cm-1": 221, "symmetry": "Eu", "allowed_in": "neither Raman nor infrared", "gruneisen_parameter": 1.86, "slope_cm-1_per_GPa": 2.0, "kinetic_energy_and_motion": "Co 100%"}, {"frequency_cm-1": 224, "symmetry": "T2g", "allowed_in": "Raman", "gruneisen_parameter": 1.5, "slope_cm-1_per_GPa": 1.6, "kinetic_energy_and_motion": "Co 95%"}, {"frequency_cm-1": 229, "symmetry": "A1g", "allowed_in": "Raman", "gruneisen_parameter": 0.63, "slope_cm-1_per_GPa": 0.7, "kinetic_energy_and_motion": "Co 91%"}, {"frequency_cm-1": 231, "symmetry": "A2u", "allowed_in": "neither Raman nor infrared", "gruneisen_parameter": 2.14, "slope_cm-1_per_GPa": 2.4, "kinetic_energy_and_motion": "Co 100%"}, {"frequency_cm-1": 254, "symmetry": "T2u", "allowed_in": "neither Raman nor infrared", "gruneisen_parameter": 1.46, "slope_cm-1_per_GPa": 1.8, "kinetic_energy_and_motion": "Co 93%"}, {"frequency_cm-1": 264, "symmetry": "A1g", "allowed_in": "Raman", "gruneisen_parameter": 1.68, "slope_cm-1_per_GPa": 2.1, "kinetic_energy_and_motion": "Co 100%"}, {"frequency_cm-1": 268, "symmetry": "T2g", "allowed_in": "Raman", "gruneisen_parameter": 1.91, "slope_cm-1_per_GPa": 2.5, "kinetic_energy_and_motion": "Co 97%"}, {"frequency_cm-1": 272, "symmetry": "Eg", "allowed_in": "Raman", "gruneisen_parameter": 1.22, "slope_cm-1_per_GPa": 1.6, "kinetic_energy_and_motion": "Co 100%"}, {"frequency_cm-1": 274, "symmetry": "T1u", "allowed_in": "infrared", "gruneisen_parameter": 1.77, "slope_cm-1_per_GPa": 2.3, "kinetic_energy_and_motion": "Co 64%, Sc 35%"}, {"frequency_cm-1": 275, "symmetry": "T2g", "allowed_in": "Raman", "gruneisen_parameter": 1.93, "slope_cm-1_per_GPa": 2.6, "kinetic_energy_and_motion": "Sc 72%, Co 28%"}, {"frequency_cm-1": 279, "symmetry": "T1u", "allowed_in": "infrared", "gruneisen_parameter": 1.89, "slope_cm-1_per_GPa": 2.5, "kinetic_energy_and_motion": "Co 70%, Sc 27%"}, {"frequency_cm-1": 449, "symmetry": "Eg", "allowed_in": "Raman", "gruneisen_parameter": null, "slope_cm-1_per_GPa": null, "kinetic_energy_and_motion": "B 72%, Co 28%; stretches Co–B"}, {"frequency_cm-1": 454, "symmetry": "T1u", "allowed_in": "infrared", "gruneisen_parameter": 1.22, "slope_cm-1_per_GPa": 2.7, "kinetic_energy_and_motion": "B 88%; stretches Co–B"}, {"frequency_cm-1": 458, "symmetry": "A1g", "allowed_in": "Raman", "gruneisen_parameter": 1.22, "slope_cm-1_per_GPa": 2.7, "kinetic_energy_and_motion": "B 91%; stretches Co–B"}, {"frequency_cm-1": 531, "symmetry": "T2g", "allowed_in": "Raman", "gruneisen_parameter": 1.41, "slope_cm-1_per_GPa": 3.6, "kinetic_energy_and_motion": "B 94%; stretches Co–B"}, {"frequency_cm-1": 545, "symmetry": "T1u", "allowed_in": "infrared", "gruneisen_parameter": 1.81, "slope_cm-1_per_GPa": 4.8, "kinetic_energy_and_motion": "B 91%; stretches Co–B"}, {"frequency_cm-1": 555, "symmetry": "T2u", "allowed_in": "neither Raman nor infrared", "gruneisen_parameter": 1.96, "slope_cm-1_per_GPa": 5.3, "kinetic_energy_and_motion": "B 90%; stretches Co–B"}, {"frequency_cm-1": 557, "symmetry": "T1g", "allowed_in": "neither Raman nor infrared", "gruneisen_parameter": 1.74, "slope_cm-1_per_GPa": 4.7, "kinetic_energy_and_motion": "B 89%; stretches Co–B"}], "bulk_modulus_GPa": 207}, "structure": {"cell": {"a": 10.526}, "sites": [["Sc", "8c", 0.25, 0.25, 0.25], ["Co", "4a", 0, 0, 0], ["Co", "32f", 0.3868, 0.3868, 0.3868], ["Co", "48h", 0, 0.1719, 0.1719], ["B", "24e", 0.2684, 0, 0]], "relaxed_in": "r²SCAN", "starting_structure": "a calculated one from the Materials Project"}, "ground_state": {"method": "r²SCAN", "program": "dft", "energy_above_hull_meV_per_atom": 43, "magnetic_order": "ferromagnetic"}, "notes_on_the_results": {"notes": ["The lines at 200 and 449 cm⁻¹ move too unevenly on the two sides to have a single slope. Squeezing and stretching give Grüneisen parameters of 1.23 and −8.27 at 200 cm⁻¹; 3.10 and 0.71 at 449 cm⁻¹. Any other figure for such a line is the mean of the two sides', and counts as no value.", "If it's really a metal, free electrons largely hide the infrared lines.", "A separate calculation of its harmonic spectrum, by frozen waves, found no imaginary mode at its own wavevectors."]}, "run_times": {"this_property": ["r²SCAN relaxation in a fixed cell, 3 runs (29 atoms, 7×7×7 k-mesh, spin-polarised): from 40 s to 48 s (both of those: 4 steps) on 16 vCPUs (AMD EPYC), summing to 2.2 min.", "r²SCAN finite-difference Γ-point phonons with their ground state, 3 runs (29 atoms, 7×7×7 k-mesh, spin-polarised): 27 to 64 min each on 16 vCPUs, summing to 2.1 h.", "Together these used 35 vCPU-hours."]}}